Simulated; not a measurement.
{"formula": "Co2FeSi", "space_group": "Fm-3m", "property": "relaxed structure and ground state", "method": {"name": "B3LYP", "program": "dft", "in_general": "The crystal is relaxed with density functional theory in a plane-wave PAW code, using B3LYP, a hybrid functional that was fitted to molecules, with a fifth of exact exchange, with spin. DFT starts from a learned potential's guess (PET-MAD or PET-OMat) where that lies near the starting structure, and from the starting structure too where the guess goes far. A few collinear magnetic orders are tried wherever a moment survives, and the relaxation keeps the starting symmetry unless such an order lowers it. All this is at 0 K, for perfectly ordered crystals, without zero-point energy, spin–orbit coupling, a Hubbard U or long-range dispersion forces. Here r²SCAN relaxes each crystal first and searches its magnetic orders. B3LYP then relaxes it again on a coarser k-mesh, and its energy is corrected to the usual mesh by the change that r²SCAN shows between the two. In HSE06, where we tested it, that leaves an error of about 2 meV per atom in an insulator, and up to 20 in a metal. Where both functionals give a crystal no moments and a gap of over 0.15 eV, and r²SCAN shows that the coarser mesh displaces its structure, that is corrected in the same way.", "caveats": ["In a magnetic alloy or element, B3LYP has several states of the d orbitals, and one of lower symmetry may lie below this one. In our tests in HSE06 one did in four of eight such metals, by 0.04 to 0.21 eV per atom. Opposed spins can themselves lower the symmetry and reach such a state, so the difference between the two orders may be off by as much.", "The hcp Co that was compared keeps the crystal's symmetry. In our tests in HSE06, a state of its d orbitals with lower symmetry lay up to 0.11 eV per atom below that, though still above fcc Co."]}, "notes": ["In a magnetic alloy or element, B3LYP has several states of the d orbitals, and one of lower symmetry may lie below this one. In our tests in HSE06 one did in four of eight such metals, by 0.04 to 0.21 eV per atom. Opposed spins can themselves lower the symmetry and reach such a state, so the difference between the two orders may be off by as much.", "B3LYP began from r²SCAN's result, and ran on a coarser k-mesh. Its energy is corrected to the usual mesh by the change that r²SCAN shows between the two, which in a metal leaves it uncertain by 5 to 20 meV per atom.", "The hcp Co that was compared keeps the crystal's symmetry. In our tests in HSE06, a state of its d orbitals with lower symmetry lay up to 0.11 eV per atom below that, though still above fcc Co."], "values": {"volume_Å3_per_atom": 11.43, "density_g_per_cm3": 7.33, "formation_energy_eV_per_atom": -0.322, "band_gap_eV": 0.0, "magnetic_order": "ferromagnetic", "net_spin_moment_μB_per_formula_unit": 6.0, "largest_atomic_spin_moment_μB": 3.23}, "structure": {"cell": {"a": 5.677}, "sites": [["Co", "8c", 0.25, 0.25, 0.25], ["Fe", "4a", 0, 0, 0], ["Si", "4b", 0.5, 0.5, 0.5]], "relaxed_in": "B3LYP", "starting_structure": "a calculated one from the Materials Project", "before_relaxation": {"space_group": "Fm-3m", "cell": {"a": 5.599}, "sites": [["Co", "8c", 0.25, 0.25, 0.25], ["Fe", "4a", 0, 0, 0], ["Si", "4b", 0.5, 0.5, 0.5]]}}, "notes_on_the_results": {"notes": ["Relaxed Co₂FeSi: space group Fm-3m, 4 atoms in the primitive cell, 11.43 Å³ per atom, 7.33 g/cm³", "Neighbours: Co has 4 Si at 2.46 Å, 4 Fe at 2.46 Å and 6 Co at 2.84 Å. Fe has 8 Co at 2.46 Å and 6 Si at 2.84 Å. Si has 8 Co at 2.46 Å and 6 Fe at 2.84 Å.", "Formation energy: −0.322 eV per atom, from ferromagnetic fcc Co (space group Fm-3m; B3LYP puts this form 191 meV per atom lower than hcp Co), ferromagnetic bcc Fe (space group Im-3m) and Si (space group Fd-3m).", "Magnetism: ferromagnetic, with a net moment of 6.00 μB per formula unit (μ₀M = 1.529 T). The moments within atomic spheres, whose radii are about 0.4 of each atom's shortest bond and so grow with it, are Co 1.57, Fe 3.23, Si −0.05 μB. r²SCAN searched the magnetic orders from nine collinear starts, and its best with opposed spins was then relaxed in B3LYP too. In B3LYP that lies 213 meV per Co or Fe atom above parallel spins, give or take 27 on these k-meshes. In r²SCAN itself, the best order with opposed spins lies 184 meV per Co or Fe atom above parallel spins.", "r²SCAN had relaxed the crystal to 10.98 Å³ per atom.", "Band gap (B3LYP): none, so it is a metal."]}, "run_times": {"this_calculation": ["r²SCAN single point, 14 runs: from 3 s (4 atoms, 6×6×6 k-mesh, spin-polarised) to 38 s (4 atoms, 17×17×17 k-mesh, spin-polarised) on 4 vCPUs, summing to 2.9 min.", "r²SCAN relaxation, 5 runs (spin-polarised): from 5 s (4 atoms, 1,024 k-points, 5 steps) to 71 s (16 atoms, 210 k-points, 6 steps) on 4 vCPUs, summing to 2.0 min.", "r²SCAN single point, 3 runs (spin-polarised, light settings): from 20 s (4 atoms, 9×9×9 k-mesh) to 2.6 min (8 atoms, 512 k-points) on 4 vCPUs, summing to 3.3 min.", "B3LYP single point, 6 runs (spin-polarised): from 35 s (4 atoms, 8×8×8 k-mesh) to 10 min (8 atoms, 256 k-points) on 16 vCPUs, summing to 16 min.", "B3LYP relaxation, 2 runs (spin-polarised): 3.5 min (4 atoms, 8×8×8 k-mesh, 5 steps) and 18 min (8 atoms, 256 k-points, 7 steps) on 16 vCPUs.", "Together these used 11 vCPU-hours."]}}